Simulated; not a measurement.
{"formula": "YFe3", "space_group": "R-3m", "property": "relaxed structure and ground state", "method": {"name": "vdW-DF3-opt2", "program": "VASP 6.6.1", "in_general": "The crystal is relaxed with density functional theory in VASP, a plane-wave PAW code, using vdW-DF3-opt2, a nonlocal van der Waals functional, with spin. DFT starts from a learned potential's guess (PET-MAD or PET-OMat) where that lies near the starting structure, and from the starting structure too where the guess goes far. A few collinear magnetic orders are tried wherever a moment survives, and the relaxation keeps the starting symmetry unless such an order lowers it. All this is at 0 K, for perfectly ordered crystals, without zero-point energy, spin–orbit coupling or a Hubbard U. VASP gives the energies, forces and stresses, and our own optimiser moves the atoms and the cell, with the stress corrected for the finite cutoff.", "caveats": ["This functional's exchange is a GGA's, which makes a magnetic insulator's gap far too narrow, or closes it. In our test rev-vdW-DF2 gave NiCl₂ 1.0 eV, where HSE06 gave 4.2."]}, "notes": ["This functional's exchange is a GGA's, which makes a magnetic insulator's gap far too narrow, or closes it. In our test rev-vdW-DF2 gave NiCl₂ 1.0 eV, where HSE06 gave 4.2."], "structure": {"cell": {"a": 5.02, "c": 23.973}, "sites": [["Y", "3a", 0, 0, 0], ["Y", "6c", 0, 0, 0.1417], ["Fe", "3b", 0, 0, 0.5], ["Fe", "6c", 0, 0, 0.3327], ["Fe", "18h", 0.1667, 0.8333, 0.4145]], "relaxed_in": "vdW-DF3-opt2", "starting_structure": "a calculated one from the Materials Project", "before_relaxation": {"space_group": "R-3m", "cell": {"a": 5.147, "c": 24.315}, "sites": [["Y", "3a", 0, 0, 0], ["Y", "6c", 0, 0, 0.142], ["Fe", "3b", 0, 0, 0.5], ["Fe", "6c", 0, 0, 0.3326], ["Fe", "18h", 0.166, 0.834, 0.4143]]}}, "values": {"volume_Å3_per_atom": 14.53, "density_g_per_cm3": 7.33, "formation_energy_eV_per_atom": -0.09, "band_gap_eV": 0.0, "magnetic_order": "ferromagnetic", "net_spin_moment_μB_per_formula_unit": 5.05, "largest_atomic_spin_moment_μB": 2.07}, "notes_on_the_results": {"notes": ["Relaxed YFe₃: space group R-3m, 12 atoms in the primitive cell, 14.53 Å³ per atom, 7.33 g/cm³", "Neighbours: Y1 has 18 Fe (6 at 2.90 and 12 at 3.18 Å) and 2 Y at 3.40 Å. Y2 has 12 Fe (6 at 2.90, 3 at 2.96 and 3 at 3.02 Å) and 4 Y (3 at 3.14 and 1 at 3.40 Å). Fe1 has 6 Fe at 2.51 Å and 6 Y at 2.96 Å [icosahedron]. Fe2 has 9 Fe (3 at 2.41, 3 at 2.44 and 3 at 2.90 Å) and 3 Y at 2.90 Å. Fe3 has 7 Fe (1 at 2.41, 1 at 2.44 and 5 at 2.51 Å) and 5 Y (2 at 2.90, 1 at 3.02 and 2 at 3.18 Å) [icosahedron].", "Formation energy: −0.090 eV per atom, from hcp Y (space group P6_3/mmc) and ferromagnetic bcc Fe (space group Im-3m).", "Magnetism: ferromagnetic, with a net moment of 5.05 μB per formula unit (μ₀M = 1.012 T). The moments within atomic spheres, whose radii are about 0.4 of each atom's shortest bond and so grow with it, are Y1 −0.18, Y2 −0.24, Fe1 1.76, Fe2 2.07, Fe3 1.81 μB.", "This is the lowest state found from 18 collinear starts. On the structure relaxed from parallel spins, rougher runs with fewer k-points give the states these energies in meV per Fe, by the share of pairs that are opposed: parallel, 0; none of Fe2–Fe3 at 2.41 Å, all at 2.43 Å and none of Fe1–Fe3 at 2.51 Å, +46; all of Fe2–Fe3 at 2.41 Å, none at 2.43 Å and none of Fe1–Fe3 at 2.51 Å, +58. With each relaxed and with the full k-points, the best other state lies 42 meV per Fe higher. The list leaves out further states, from +79 up.", "Band gap (vdW-DF3-opt2): none, so it is a metal. The density of states at the Fermi level, averaged over about 0.1 eV, is 0.93 per eV per atom. Its spin polarisation is 8%, in favour of the majority spin."]}, "run_times": {"this_calculation": ["VASP, vdW-DF3-opt2 single point, 16 runs (12 atoms): from 2.2 min (36 k-points, spin-polarised, light settings) to 12 min (196 k-points, spin-polarised, light settings) on 16 vCPUs, summing to 1.7 h.", "VASP, vdW-DF3-opt2 single point, 7 runs (24 atoms, spin-polarised): from 8.3 min to 48 min (both of those: 98 k-points, light settings) on 32 vCPUs, summing to 2.4 h.", "The learned potential PET-OMat, finite-difference Hessian to precondition DFT's relaxation, 5 runs: from 9 s to 12 s (both of those: 12 atoms) on 4 vCPUs, summing to 51 s.", "VASP, vdW-DF3-opt2 relaxation, 3 runs (12 atoms, spin-polarised): from 26 min (108 k-points, 4 steps) to 50 min (108 k-points, 9 steps) on 16 vCPUs (Intel Xeon), summing to 1.8 h.", "VASP, vdW-DF3-opt2 relaxation, 2 runs (24 atoms, 100 k-points, spin-polarised): 59 min (4 steps) and 2.2 h (5 steps) on 32 vCPUs (AMD EPYC).", "VASP, vdW-DF3-opt2 single point with band energies (12 atoms, 256 k-points, bands at 88 k-points, spin-polarised): 18 min on 16 vCPUs (Intel Xeon).", "Together these used 239 vCPU-hours."]}}